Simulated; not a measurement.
{"compound": "Li(C17H35N4)", "formula": "C17H35LiN4", "g_per_mol": 302.4, "ligands_with_charges_guessed_from_their_bond_lengths": {"C17H35N4": "CCN(CC)CCN=C(C)C=C(C)[N-]CCN(CC)CC, bound by 4 N"}, "crystal": "The start is a measured structure (at 173 K, 2003, Organometallics; COD 4061965). As it's used here, it's in P-1 and is made of molecules, with 4 C17H35LiN4 in a primitive cell.", "method": "Plane-wave PAW DFT in VASP 6.6.1, at 520 eV, without spin–orbit coupling. rev-vdW-DF2 relaxed the crystal, with its cell and in its starting symmetry unless a mode at Γ proved clearly unstable, and the free molecule. r²SCAN-D4, r²SCAN+rVV10 and, in all but the dearest crystals, PBE0-D4 are single points on those structures. The compound is taken to stay this crystal and to evaporate whole: melting, other crystal forms, the loss of a ligand and decomposition weren't calculated, so a value doesn't show that it can be sublimed. Each molecule is in a cube that keeps it over 9 Å from its images, with a dipole correction. The crystal's k-mesh is 2×2×1 for its energies, in a primitive cell of 9.3×10.5×19.6 Å, and repeats over at least 10.5 Å for its relaxation. PBE0's exact exchange is cut off at 7 Å in both phases. No larger or smaller molecule was tried in the vapour. Its vibrations weren't calculated, so it has no vapour pressure, and the crystal's stability is untested.", "known_errors": ["In a check against measurements, rev-vdW-DF2 met our marks for enthalpies and temperatures, but missed our mark for changes between like compounds. They're mostly halides, carbonyls, cyclopentadienyls and β-diketonates, with no amide or alkoxide. Some vibrations, single points and gases' shapes were redone after its first scores.", "On 69 measured crystals the enthalpy's mean error was 13% in rev-vdW-DF2, 13% in r²SCAN-D4, 19% in r²SCAN+rVV10 and 11% in PBE0-D4, with biases of +8%, +3%, +17% and +3%. Part of that is the measurements', as two of one compound differ by 13% on average, in the 39 that have several. In rev-vdW-DF2 the change between 92 like pairs was off by 14 kJ/mol (81% of its mean size), with the right sign in 40 of the 53 changes of 10 kJ/mol or more.", "On 29, the kelvins at which a measured pressure is reached were off by 8%, 12%, 8% and 12%, in that order of methods, and the pressures by a mean 1.0, 1.6, 1.0 and 1.7 powers of ten. For the 16 metal-organics, hypothetical packings included, log10 of the calculated pressure over the measured one averaged +1.2, +1.9, +0.1 and +2.4, and 9 M(acac)3's entropies of sublimation were 12 to 20% too high, which r²SCAN+rVV10's high enthalpies offset.", "Hypothetical packings were off by 24% in 25 enthalpies and 15% in 6 temperatures, in rev-vdW-DF2. The worst temperature, ZrBr4's, was off by -44%.", "A second DFT program, our DFT code, repeated 44 early crystals' static energies on the same structures. It differed by a mean 1.5% in r²SCAN+rVV10, but was always lower in rev-vdW-DF2: by 4 to 7% for compounds with carbon, and by up to 18% for halides.", "In small crystals, 680 eV (six tested) or finer grids (five) moved the static energies by 0.6% at most. Another 3 Å on the least vacuum and the mesh's least repeat (eleven) moved them by up to 0.3%, or 2% in SbI3. A larger cell for the vibrations moved six crystals' entropies by up to 1.6%, and their lowest optical modes by up to 7%, but in 39 whose first cell had forces of over 0.04 eV/Å it moved the entropy by up to 6%, and in 17 of those a low mode by 10 to 58%. ", "For a random 30 early molecules of over 35 atoms, a longer search of the gas's shapes, from another seed, gained at most 0.6 kJ/mol (0.3% of the static energy). "], "spin": {"net_unpaired_electrons": "0", "about": "No other spin of the crystal's own molecule was calculated."}, "sublimation": [{"change": "Li(C17H35N4), crystal → Li(C17H35N4), gas", "static_energy_kJ_per_mol": {"rev-vdW-DF2": 134.7, "r²SCAN-D4": 121.5, "r²SCAN+rVV10": 139.8, "PBE0-D4": 111.0, "range": "28.8 kJ/mol, 23% of their mean size"}, "enthalpy_at_298_K_kJ_per_mol_guessed_as_2RT_less": {"rev-vdW-DF2": 129.7, "r²SCAN-D4": 116.5, "r²SCAN+rVV10": 134.9, "PBE0-D4": 106.0, "range": "28.9 kJ/mol, 24% of their mean size"}}], "parts_of_the_first_static_energy_kJ_per_mol": {"parting_the_rigid_molecules_in_rev-vdW-DF2": 142.5, "their_relaxing_in_the_gas_in_rev-vdW-DF2": -7.8, "the_D4_term_of_r²SCAN-D4": 78.4, "the_D4_term_of_PBE0-D4": 124.8}, "in_rev-vdW-DF2": {"mean_bonds_Å": {"measured": {"Li–N": 2.146}, "relaxed_crystal": {"Li–N": 2.155}, "gas": {"Li–N": 2.103}}, "crystal": {"density_g_per_cm3": 1.077, "short_contacts_between_molecules_Å": {"H···H": 2.03, "C···H": 2.69, "N···H": 2.75, "C···Li": 3.79}, "space_group": "P-1", "hall_symbol": "-P 1", "cell_Å_and_degrees": [9.266, 10.524, 19.605, 95.058, 90.12, 101.53], "fractional_sites": "N 0.3916 0.6710 0.1836; N 0.5206 0.6993 0.3192; N 0.1936 0.8521 0.1997; N 0.1773 0.8459 0.3422; N 0.6693 0.2459 0.3045; N 0.6013 0.1574 0.1657; N 0.9836 0.2770 0.2893; N 0.9833 0.3538 0.1561; C 0.2733 0.7584 0.0933; C 0.3685 0.6816 0.1176; C 0.1878 0.8354 0.1319; C 0.4437 0.6076 0.0632; C 0.0869 0.8992 0.0911; C 0.6927 0.9155 0.3433; C 0.6407 0.6183 0.4210; C 0.0710 0.6221 0.3757; C 0.1722 0.9551 0.4640; C 0.6577 0.7854 0.3002; C 0.5167 0.6774 0.3926; C 0.4910 0.5873 0.2001; C 0.4972 0.5740 0.2768; C 0.0951 0.9260 0.2348; C 0.0431 0.7454 0.3476; C 0.2548 0.8883 0.4087; C 0.1425 0.9582 0.3101; C 0.8524 0.2753 0.3955; C 0.7054 0.2552 0.3706; C 0.9829 0.2847 0.3573; C 0.5869 0.2414 0.4244; C 0.1263 0.3068 0.3986; C 0.4373 0.1303 0.0574; C 0.7194 0.9659 0.1381; C 0.0852 0.3772 0.0350; C 0.8714 0.5511 0.1679; C 0.5857 0.1870 0.0941; C 0.5915 0.0168 0.1718; C 0.5150 0.2054 0.2852; C 0.4915 0.2089 0.2082; C 0.1247 0.3035 0.2563; C 0.9577 0.3255 0.0815; C 0.0080 0.4946 0.1784; C 0.1042 0.2943 0.1784; Li 0.3147 0.7717 0.2595; Li 0.8089 0.2587 0.2286; H 0.2622 0.7556 0.0377; H 0.5650 0.6381 0.0675; H 0.4092 0.6226 0.0114; H 0.4182 0.5019 0.0685; H 0.1017 0.8817 0.0357; H 0.1080 0.0055 0.1043; H 0.9701 0.8618 0.1023; H 0.5958 0.9617 0.3465; H 0.7820 0.9834 0.3206; H 0.7282 0.9056 0.3959; H 0.6504 0.5252 0.3929; H 0.6189 0.6001 0.4749; H 0.7486 0.6850 0.4199; H 0.1595 0.5862 0.3471; H 0.1030 0.6364 0.4304; H 0.9711 0.5447 0.3700; H 0.2387 0.9740 0.5118; H 0.0661 0.8934 0.4758; H 0.1508 0.0486 0.4497; H 0.6436 0.8029 0.2463; H 0.7525 0.7354 0.3022; H 0.4093 0.6134 0.4010; H 0.5159 0.7712 0.4222; H 0.6038 0.6230 0.1817; H 0.4573 0.4869 0.1747; H 0.3916 0.5155 0.2923; H 0.5842 0.5181 0.2865; H 0.9787 0.8718 0.2308; H 0.0931 0.0200 0.2137; H 0.9953 0.7202 0.2955; H 0.9594 0.7854 0.3788; H 0.3592 0.9544 0.3980; H 0.2856 0.8023 0.4281; H 0.0561 0.9999 0.3382; H 0.2443 0.0340 0.3134; H 0.8669 0.2833 0.4511; H 0.5083 0.3057 0.4175; H 0.6357 0.2652 0.4762; H 0.5211 0.1410 0.4216; H 0.1895 0.2305 0.3839; H 0.1061 0.3078 0.4539; H 0.1986 0.4004 0.3894; H 0.4067 0.0237 0.0586; H 0.4456 0.1514 0.0033; H 0.3471 0.1732 0.0799; H 0.7213 0.9721 0.0823; H 0.7104 0.8624 0.1464; H 0.8260 0.0200 0.1603; H 0.1243 0.4832 0.0453; H 0.1797 0.3295 0.0406; H 0.0463 0.3573 0.9813; H 0.8394 0.5477 0.1135; H 0.8924 0.6542 0.1884; H 0.7769 0.4983 0.1951; H 0.6738 0.1533 0.0644; H 0.6086 0.2943 0.0946; H 0.5951 0.0049 0.2270; H 0.4849 0.9579 0.1514; H 0.4432 0.2669 0.3112; H 0.4707 0.1051 0.2994; H 0.3772 0.1566 0.1941; H 0.5001 0.3112 0.1969; H 0.1977 0.2357 0.2675; H 0.1884 0.4021 0.2740; H 0.8605 0.3637 0.0675; H 0.9268 0.2184 0.0716; H 0.1040 0.5509 0.1533; H 0.0346 0.5051 0.2337; H 0.2113 0.3371 0.1560; H 0.0763 0.1906 0.1583"}, "gas": {"Li(C17H35N4)": {"search": "The learned potential OrbMol-v2 relaxed 40 shaken starts, with any groups turned, and no other isomer tried. DFT relaxed the shape that it has in the crystal's start, and the potential's lowest. They ended within 0.3 kJ/mol.", "ligand_atoms_at_bonding_distance": "Li has 4 N", "dipole_D": 4.1, "structure_Å": "N -1.523 0.296 -1.267; N 0.911 -0.937 -1.788; N -0.487 1.612 1.084; N 0.805 -0.691 1.944; C -2.405 2.283 -0.219; C -2.385 1.306 -1.242; C -1.531 2.410 0.886; C -3.407 1.466 -2.352; C -1.844 3.518 1.874; C 2.542 0.937 -2.051; C 2.568 -2.590 -2.839; C -1.006 -2.395 2.191; C 2.428 -2.150 3.293; C 1.344 0.193 -2.630; C 1.965 -1.949 -1.583; C -1.491 -0.573 -2.422; C -0.329 -1.563 -2.289; C 0.268 1.734 2.311; C -0.378 -1.109 2.718; C 1.881 -1.700 1.932; C 1.321 0.623 2.379; Li -0.062 0.059 -0.006; H -3.195 3.032 -0.290; H -2.912 1.645 -3.321; H -4.084 2.307 -2.156; H -4.011 0.551 -2.472; H -2.694 4.125 1.540; H -0.975 4.181 2.018; H -2.091 3.103 2.867; H 2.336 1.255 -1.016; H 2.738 1.842 -2.646; H 3.462 0.334 -2.054; H 1.808 -3.092 -3.456; H 3.308 -3.349 -2.542; H 3.086 -1.852 -3.469; H -1.233 -2.302 1.116; H -0.363 -3.276 2.336; H -1.952 -2.587 2.717; H 3.245 -2.870 3.138; H 1.658 -2.650 3.901; H 2.832 -1.311 3.878; H 0.496 0.891 -2.685; H 1.563 -0.136 -3.670; H 1.526 -2.736 -0.947; H 2.772 -1.488 -0.992; H -1.380 -0.006 -3.372; H -2.417 -1.175 -2.552; H -0.600 -2.347 -1.558; H -0.179 -2.066 -3.268; H -0.381 1.677 3.212; H 0.810 2.701 2.405; H -1.118 -0.301 2.629; H -0.140 -1.215 3.799; H 2.703 -1.277 1.331; H 1.517 -2.582 1.382; H 1.734 0.590 3.410; H 2.157 0.870 1.699"}}}, "run_times": ["r²SCAN single point on a molecule, to choose its spin, in VASP (57 atoms): 94 s on 16 vCPUs (Intel Xeon).", "rev-vdW-DF2 relaxation of a crystal and its cell in VASP (228 atoms): 1,318 s on 32 vCPUs (AMD EPYC).", "single points on a crystal, up to r²SCAN+rVV10, in VASP (228 atoms): 1,040 s on 32 vCPUs (Intel Xeon).", "single points on a crystal, up to PBE0, in VASP (228 atoms): 4,019 s on 32 vCPUs (AMD EPYC).", "rev-vdW-DF2 single point on a molecule in its crystal's shape, in VASP, 2 runs (57 atoms): 111 to 188 s each on 16 vCPUs (AMD EPYC, Intel Xeon).", "a search of a molecule's shapes, with the learned potential OrbMol-v2 (57 atoms): 310 s on 8 vCPUs (AMD EPYC).", "rev-vdW-DF2 relaxation of a molecule in VASP, 2 runs (57 atoms): 791 to 897 s each on 16 vCPUs (Intel Xeon).", "single points on a molecule, up to r²SCAN+rVV10, in VASP (57 atoms): 833 s on 16 vCPUs (AMD EPYC).", "single points on a molecule, up to PBE0, in VASP (57 atoms): 195 s on 16 vCPUs (Intel Xeon)."]}